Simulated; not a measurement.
{"formula": "Sc3Ni2Ge3", "space_group": "Cmcm", "property": "optical response and colour of a metal", "method": {"name": "r²SCAN", "program": "dft", "known_error": "In our tests on 21 metals, its reflectance near 633 nm missed the measured one by 4 percentage points in the median, but by 19 to 28 in copper, TiN and AuAl₂, and in an earlier test by 38 in VN."}, "notes": ["The spectrum is that of independent particles, without local fields or spin–orbit coupling. The free electrons' damping isn't calculated, but taken as 0.1 eV. The transitions between bands are smeared by 0.1 eV, and their lifetimes, which would smooth peaks and dips, are left out.", "A reflectance is a flat surface's at normal incidence, and the colour is that of its mirror reflection in daylight. They and ε are means over polarisations. The film is free-standing and has that mean ε, and the sunlight is AM1.5G. The sphere is far smaller than the wavelength, and a value for a range is a mean over photon energy.", "The lowest plasmon is taken as the first energy at which ε₁ rises through zero with an ε₂ under 2, or under 5 if that zero is sharp. The strongest peak of energy loss can lie far higher. Over 8 eV ε₁ often grazes zero, so the plasmon can be many eV wide, and another zero could have counted. Its energy hasn't been tested against measurement."], "structure": {"cell": {"a": 4.03, "b": 9.775, "c": 13.322}, "sites": [["Sc", "4c", 0, 0.1416, 0.25], ["Sc", "8f", 0, 0.4157, 0.1102], ["Ni", "8f", 0, 0.294, 0.6005], ["Ge", "4c", 0, 0.8461, 0.25], ["Ge", "8f", 0, 0.121, 0.0393]], "relaxed_in": "r²SCAN", "starting_structure": "a calculated one from the Open Quantum Materials Database"}, "values": {"unscreened_plasma_energy_of_free_electrons_eV": 2.63, "least_unscreened_plasma_energy_over_polarisations_eV": 2.07, "polarisation_of_plasmon_and_onset": "along a", "lowest_plasmon_eV": 16.54, "interband_onset_eV": null, "reflectance_percent": {"450 nm": 44, "550 nm": 47, "633 nm": 48, "650 nm": 48}, "permittivity_at_633_nm": {"ε1": 5.0, "ε2": 18}, "interband_ε2": {"0.5 eV": 54, "0.75 eV": 37, "1 eV": 27, "1.25 eV": 23, "1.5 eV": 19, "2 eV": 17, "3 eV": 14, "5 eV": 10}, "colour_CIELAB": {"L*": 74, "a*": 0, "b*": 3, "C*": 3}, "sunlight_absorbed_by_an_opaque_piece_percent": 49, "daylight_through_a_10_nm_film_percent": 27, "width_of_hyperbolic_range_eV": 0.0, "absorption_of_a_small_sphere_in_water_um2_per_um3": {"400 to 700 nm": 14, "700 to 1350 nm": 5.9}, "mean_interband_ε2_from_800_to_2500_nm": 31}, "ground_state": {"method": "r²SCAN", "program": "dft", "energy_above_hull_meV_per_atom": 4, "magnetic_order": "none"}, "notes_on_the_results": {"notes": ["The free electrons' plasma energy is 2.63 eV (3.1 along a, 2.6 along b and 2.1 along c). The plasmon is given for light polarised along a, where the crystal conducts best. That polarisation's ε₁ first rises through zero at 0.82 eV, but with an ε₂ of 23 that is too damped to count as a plasmon. The lowest zero that is sharp, or has little loss, is the plasmon at 16.54 eV.", "Up to 8 eV, the mean ε₂ of the transitions between bands has a local peak of 54 at 0.5 eV. For light polarised along a, the ε₂ of the transitions between bands is already over 1 at 0.3 eV, the lowest energy that is looked at, so no onset is given. A clear window, in which it stays under 1 just above the plasmon, is looked for only where the plasmon lies under 5 eV.", "The absorption of a small sphere of it in water has no strong, clear peak between 0.5 and 5 eV, but rises to 46 μm² per μm³ by 5 eV. The sphere's plasmon needs ε₁ near −3.5 and a small ε₂.", "From 0.3 eV, the lowest energy that is looked at, to 1.09 eV, ε₁ is negative for one polarisation and positive for another, and that is the widest of several such stretches. But to count as hyperbolic it has to be larger in size than ε₂ in both, and no such range is 0.05 eV wide. Within that stretch it comes nearest at 0.51 eV, where ε is −24 + 54i along a, 21 + 48i along b and 35 + 74i along c."]}, "run_times": {"this_property": ["r²SCAN single point with independent-particle optics (16 atoms, 288 k-points, 144-point k-mesh for the optics, 241 bands, k·p interpolation between the k-points): 89 s on 16 vCPUs (AMD EPYC)."]}}